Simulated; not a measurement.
{"formula": "Nb3Ir2Pt", "space_group": "P4/mmm", "property": "orbital make-up of the electronic states", "method": {"name": "r²SCAN, with Löwdin's projections of the states", "program": "our DFT code", "known_error": "In our tests on 61 crystals, our DFT code and VASP agreed within 0.05 eV on a centre and 1 point on a share nine times in ten, but another choice of orbitals often changes a share by 10 to 60% of itself, and typically moves a centre by 0.1 eV, or by 0.3 for an early metal's d and 0.7 for a metal's p."}, "notes": ["Our DFT code projects the states on free atoms' orbitals, made orthogonal by Löwdin's method, and our own script averages over energy, so counts and shares are approximate.", "A shell's centre is the mean energy of the middle 80% of its filled states, over all its element's atoms, and its marks are the means around their 10% and 90% points. Its count includes its share of the bonds, so a formally empty shell has one too.", "Energies are from the Fermi level, and states are counted down to −12 eV, or −17 for Nb 4d. A shell may have gaps between its marks, so its centre is a mean and needn't be a level. Weight in a distant band can pull a mark far out, and the centre too.", "Densities of states are of both spins, and are converged to about 5%, except beside narrow peaks and in dips. Those at the Fermi level are averaged over about 0.1 eV, so beside a steep edge they take in its tail.", "The rest of the states lies in shells that aren't named, such as most elements' outer s, or in no orbital, as between the atoms. Most metals' empty p shells aren't projected on, so their neighbours' counts and shares take in part of that weight.", "These states are calculated without spin–orbit coupling, which would split Ir 5d and Pt 5d."], "structure": {"cell": {"a": 2.841, "c": 11.862}, "sites": [["Nb", "1a", 0, 0, 0], ["Nb", "2g", 0, 0, 0.3268], ["Ir", "2h", 0.5, 0.5, 0.1659], ["Pt", "1d", 0.5, 0.5, 0.5]], "relaxed_in": "r²SCAN", "starting_structure": "a calculated one from the Alexandria database"}, "values": {"filled_shells": {"Nb 4d": {"electrons_per_atom": 4.2, "centre_eV": -2.64, "lower_mark_eV": -5.5, "upper_mark_eV": -0.4}, "Ir 5d": {"electrons_per_atom": 7.8, "centre_eV": -3.24, "lower_mark_eV": -5.2, "upper_mark_eV": -1.1}, "Pt 5d": {"electrons_per_atom": 8.8, "centre_eV": -4.05, "lower_mark_eV": -5.7, "upper_mark_eV": -2.0}}, "states_at_the_fermi_level_per_eV_per_atom": 0.79, "mean_states_per_eV_per_atom_in_ranges_from_the_fermi_level": {"−1.5 to 0 eV": 0.95, "−0.3 to 0 eV": 0.81, "0 to 0.3 eV": 0.71, "0 to 1.5 eV": 0.61}, "shares_at_the_fermi_level_percent": {"Nb 4d": 64, "Ir 5d": 18, "Pt 5d": 5, "the rest": 12}, "states_at_the_fermi_level_per_eV_per_atom_of_its_element": {"Nb 4d": 1.01, "Ir 5d": 0.44, "Pt 5d": 0.26}}, "ground_state": {"method": "r²SCAN", "program": "our DFT code", "energy_above_hull_meV_per_atom": 0, "magnetic_order": "none"}, "notes_on_the_results": {"notes": ["Within 1.5 eV of the Fermi level the density of states, per eV and atom and averaged over about 0.1 eV, is highest (1.10) at −1.10 eV. Within 1.5 eV of the Fermi level it is lowest (0.47) at +0.55 eV."]}, "run_times": {"this_property": ["Our DFT code, r²SCAN single point with density of states (6 atoms, 432 k-points, 3,174-point k-mesh for the density of states): 31 s on 4 vCPUs (AMD EPYC)."]}}